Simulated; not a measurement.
{"title": "A matched pair for the selective deposition of Al: AlH₃(NMe₃), with no inhibitor, on Cu(111) and on SiO₂", "precursor": "AlH₃(NMe₃) [trihydrido(trimethylamine)aluminium]", "co-reactant": "H₂ [hydrogen]", "series": ["Selective deposition: each precursor, with no inhibitor, on two surfaces. The first is bare Cu(111), and the second is amorphous SiO₂ with 4.1 OH per nm²"], "method": "Plane-wave PAW DFT, on periodic slabs. Learned potentials quenched any glass and proposed the poses and paths, and r²SCAN+rVV10 refined the lowest, so it gives the structures, bond lengths and charges. The other functionals' energies are single points on those structures, with hybrids only where the slab has a gap. A lower pose or path may exist, and only a few sorts of first reaction were searched.", "known_errors": "Such calculations failed our test of whether they predict a measured selectivity. A kinetic rule, which we fixed beforehand, turned their energies into a call of growth on one surface, on the other, or with no selectivity. It was right for 22 of 50 published cases (44%), where always saying “no selectivity” is right for 25. Of the 25 selective cases it got 6 and had 3 backwards, and it called 9 of the other 25 selective. Where all the functionals agreed it was right for 19 of 38. On 24 further cases it got 11, as does that same guess. This tests the slabs, the energies and that rule together, and says nothing of any one energy's accuracy. The simpler comparisons of rates that are given here weren't tested themselves, and neither they nor the methods' agreement should be read as a forecast of whether or where a film grows. Each surface is one small, ideal patch, which is taken to stay as it is. A rate is that of the most reactive site that was found, however scarce, so a face with few such sites can seem as reactive as one with many. Steps, grain boundaries, dirt, later reactions, the precursor's decomposition in the gas and the growth of nuclei are left out, so a ratio of first steps' rates isn't a film's selectivity. This method's transition states missed our check against measurements: r²SCAN+rVV10 put 18 of 19, mostly of small molecules on silicon and metals, lower against the gas than experiments do, and was off by 0.38 eV on average (76% of their mean size, or 3.7 decades in a rate at 250 °C), and rev-vdW-DF2 by 0.30 eV (59%). A second check judged r²SCAN+rVV10's mean errors by pass marks that we fixed beforehand. Its measurements are mostly of small molecules, and its desorptions mostly of weakly bound ones, near 200 K. The 55 free-energy barriers to desorption from metals were 22% off, mostly too high, which passes, but is no better than guessing one value for all (rev-vdW-DF2 was 30% off, mostly too low, and misses). Without Au and Ag r²SCAN+rVV10's error is 32%, which would miss. The 31 on bare oxides and graphite were 18% off, which passes (rev-vdW-DF2 was 29% off, and misses). The 20 prefactors of desorption were 1.5 decades off, mostly too high, which only just passes, but is no better than guessing one value for all. The 16 free-energy barriers to a first reaction on metals were 26% off, mostly too low, which misses (rev-vdW-DF2 was 26% off, mostly too low, and misses). The 14 free-energy barriers to a layer's decomposition on metals were 51% off, mostly too high, which misses, and is no better than guessing one value for all (rev-vdW-DF2 was 50% off, and misses). The worst was four times too high, in a perfect layer that left its fragments no free site, and 3 more layers gave no value. The 10 chances that a precursor reacts at a collision were 4.2 decades off, too high in 8, which misses, and is no better than guessing one value for all (rev-vdW-DF2 was 4.0 decades off, too high in 8, and misses). About half of those references are our estimates from the dose that saturates a face, whereas the calculation is for its best site. The 12 chances that H₂ or CH₄ reacts at a collision with a metal were 1.6 decades off, too high in 12, which passes (rev-vdW-DF2 was 1.0 decades off, too high in 10, and passes). The 43 full layers' densities were 27% off, which misses. On metals the outcome was right for 42 of 43 molecules that react on heating, and 18 of 27 that leave whole, which misses. Another 5 of its slowest cases hadn't ended. No rate was checked for a precursor of Mo, Ru or Hf, on a native oxide, or for any precursor on a layer. The SiO₂ slab isn't in its lowest form. The values here count from the slab as it was prepared, unless they say otherwise.", "definitions": "Energies are electronic ones, in eV, with no zero-point term. A binding energy, a top and a reaction energy count from the surface and the molecule apart, and are negative where they lie lower. A reaction's top is its highest saddle, or what stands in for one, and its products may lie higher still. Its barrier is that top above the whole molecule's bound state, as it's given. No barrier was searched between that state and the gas or a path's start, so the desorption barrier is taken as the binding's size. A reaction's values are those of the site where its path was followed, and its product may lie lower at another. A table of the fastest reaction's rates takes each method's own fastest at each temperature. A star marks what is bound to the surface, and ·H a molecule or ligand that has taken up a hydrogen.", "rates": {"about": "Rates are by transition-state theory, from each named method's energies on r²SCAN+rVV10's structures, with a value for each temperature. The spread is the range of the methods' logarithms. rev-vdW-DF2 and optB88-vdW are close kin, so their agreement shows little. Gases are ideal, with their translation, rigid rotation, symmetry number and spin. Calculated vibrations are r²SCAN+rVV10's harmonic ones, of the whole molecule and of the surface's light atoms that it engages. A small imaginary one counts as real, and any under 50 cm⁻¹ is raised to that. Estimated vibrations come from a rule of ours, which turns a gas's rigid motions into soft vibrations and is fitted to calculated ones, so their prefactors are only typical ones. On 919 calculated states, most of them outside that fit, it misses the free energy's thermal part by 12% on average (about 13-fold in a rate at 280 °C), and by far more with bulky ligands, so it's shifted to match a like calculated state where there is one. Every site is taken to cover 0.2 nm², to match the calculated one, to ignore its neighbours and to trap each molecule that strikes it while it's empty. Desorption follows from that by detailed balance. “At once” marks a constant over kT/h, about 10¹³ s⁻¹, where this theory fails and no spread is given. A reaction's rate is how fast an unreacted site is converted for good, if that were its only reaction. A product can fall back until its by-product leaves, or until a further step uses it up, which is assumed to take a second. Only the time that a site spends unreacted is counted, so a rate can exceed that step's. A reaction with no barrier, whose product lies below the bound molecule, is taken straight from the gas, with no wait as that molecule, so its rate is an upper limit. An H atom that splits off an arriving molecule on a metal is assumed not to return. The rate includes the wait for a molecule, so it can't exceed the collisions, and methods that all reach that limit may still differ on the barrier. Tunnelling, other conformers and a weakly bound molecule's free gliding are left out, so the spread isn't the whole error. These are single steps on an ideal face, and not rates of growth.", "celsius": [150, 250, 350], "pressures_Pa": {"precursor": 10, "co-reactant": 100}}, "surfaces": {"Cu(111)": {"is": "bare Cu(111)", "work_function_eV": {"r²SCAN+rVV10": 4.93}}, "SiO₂": {"is": "amorphous SiO₂ with 4.1 OH per nm²", "note": "This is one patch of 1.5 nm² of one glass, whose sites differ from each other and from other patches'. It has strained small rings, and hollows about 5 Å deep.", "slab's_band_edges_from_the_vacuum_eV": {"r²SCAN+rVV10": {"highest_filled": -8.15, "lowest_empty": -1.93}, "HSE06-D3(BJ)": {"highest_filled": -9.09, "lowest_empty": -1.75}}}}, "precursor_on_the_clean_surfaces": {"Cu(111)": {"cell": "0.88 nm², 64 atoms before the gas, 4×4 k-points and 510 eV", "whole_molecule": {"held_by": "3 bonds between its Al and the face's Cu and 2 bonds between its H and the face's Cu", "shortest_distances_Å": {"its Al to the face's Cu": 2.46, "its H to the face's Cu": 1.6}, "its_most_stretched_bond": "Al–H, by 11%", "bader_charge_of_the_bound_molecule_e": 0.36, "binding_energy_eV": {"r²SCAN+rVV10": -1.93, "rev-vdW-DF2": -1.48, "optB88-vdW": -1.42, "spread": "0.51 eV (26%)"}, "vibrations": "calculated", "desorption": {"log10_prefactor_per_second_at_250_C": 17.0, "log10_rate_constant_per_second": {"r²SCAN+rVV10": [-5.1, -0.8, 2.0], "rev-vdW-DF2": [0.4, 3.6, 5.7], "optB88-vdW": [1.0, 4.1, 6.2], "spread": [6.1, 4.9, 4.2]}}}, "fastest_reaction_by_r²SCAN+rVV10_at_250_C": {"equation": "AlH₃(NMe₃) → AlH₂(NMe₃)* + H*", "doubts": ["Some of these results are doubtful; see the notes after them."], "sort": "scission of its Al–H bond", "bader_charge_of_the_gas's_atoms_at_its_end_e": 0.43, "reaction_energy_eV": {"r²SCAN+rVV10": -2.16, "rev-vdW-DF2": -1.67, "optB88-vdW": -1.59, "spread": "0.57 eV (26%)"}, "vibrations": "calculated", "notes_on_the_results": {"doubts": ["No barrier was found on the path to its product, so its rate is an upper limit.", "Its reaction energy is that of a lower form of the product, to which no way was calculated."]}}, "log10_rate_of_the_fastest_reaction_per_site_per_second": {"r²SCAN+rVV10": [4.4, 4.4, 4.3], "rev-vdW-DF2": [4.4, 4.4, 4.3], "optB88-vdW": [4.4, 4.4, 4.3], "spread": [0.0, 0.0, 0.0]}, "other_reactions": [{"equation": "AlH₃(NMe₃) → AlH₃* + NMe₃*", "doubts": ["Some of these results are doubtful; see the notes after them."], "r²SCAN+rVV10": {"top_eV": -1.17, "reaction_energy_eV": -1.72}, "notes_on_the_results": {"doubts": ["At 250 °C its product mostly falls back.", "Its saddle is very loose, or another motion's.", "Its reaction energy is that of a lower form of the product, to which no way was calculated."]}}]}, "SiO₂": {"cell": "1.45 nm², 101 atoms before the gas, 1×1 k-points and 540 eV", "whole_molecule": {"held_by": "2 dihydrogen bonds between its H and the face's H", "shortest_distances_Å": {"its H to the face's H": 1.48}, "bader_charge_of_the_bound_molecule_e": 0.13, "binding_energy_eV": {"r²SCAN+rVV10": -1.17, "rev-vdW-DF2": -1.14, "optB88-vdW": -1.37, "HSE06-D3(BJ)": -1.29, "ωB97M-V": -1.14, "spread": "0.23 eV (20%)"}, "vibrations": "calculated", "desorption": {"log10_prefactor_per_second_at_250_C": 16.8, "log10_rate_constant_per_second": {"r²SCAN+rVV10": [4.4, 6.8, 8.4], "rev-vdW-DF2": [4.8, 7.1, 8.6], "optB88-vdW": [2.0, 4.9, 6.8], "HSE06-D3(BJ)": [3.0, 5.7, 7.4], "ωB97M-V": [4.8, 7.1, 8.6], "spread": [2.8, 2.2, 1.8]}}}, "fastest_reaction_by_r²SCAN+rVV10_at_250_C": {"equation": "O–H* + AlH₃(NMe₃) → O–AlH₂(NMe₃)* + H₂", "sort": "exchange of its H with the face's O–H", "lengths_at_its_top_Å": {"O–H, parting": 1.19, "Al–H, parting": 1.77, "H–H, forming": 1.06, "Al–O, forming": 2.05}, "barrier_eV": {"r²SCAN+rVV10": 0.42, "rev-vdW-DF2": 0.45, "optB88-vdW": 0.47, "HSE06-D3(BJ)": 0.52, "ωB97M-V": 0.57, "spread": "0.15 eV (36%)"}, "top_eV": {"r²SCAN+rVV10": -0.75, "rev-vdW-DF2": -0.7, "optB88-vdW": -0.9, "HSE06-D3(BJ)": -0.76, "ωB97M-V": -0.58, "spread": "0.32 eV (43%)"}, "reaction_energy_with_the_by_product_in_the_gas_eV": {"r²SCAN+rVV10": -2.27, "rev-vdW-DF2": -2.23, "optB88-vdW": -2.45, "HSE06-D3(BJ)": -2.25, "ωB97M-V": -2.21, "spread": "0.24 eV (11%)"}, "desorption_barrier_of_the_by_product_eV": {"r²SCAN+rVV10": 0.07, "rev-vdW-DF2": 0.07, "optB88-vdW": 0.1, "HSE06-D3(BJ)": 0.09, "ωB97M-V": 0.08, "spread": "0.03 eV"}, "vibrations": "calculated", "log10_prefactor_per_second_at_250_C": 11.8}, "log10_rate_of_the_fastest_reaction_per_site_per_second": {"r²SCAN+rVV10": [4.4, 4.4, 4.3], "rev-vdW-DF2": [4.4, 4.4, 4.2], "optB88-vdW": [4.4, 4.4, 4.3], "HSE06-D3(BJ)": [4.4, 4.4, 4.3], "ωB97M-V": [4.4, 4.2, 3.6], "spread": [0.0, 0.2, 0.7]}, "other_reactions": [{"equation": "AlH₃(NMe₃) → AlH₃* + NMe₃", "doubts": ["Some of these results are doubtful; see the notes after them."], "r²SCAN+rVV10": {"top_eV": -0.24, "reaction_energy_with_the_by_product_in_the_gas_eV": 0.27}, "notes_on_the_results": {"doubts": ["Its saddle is very loose, or another motion's."]}}]}}, "co_reactant_on_the_clean_surface": {"Cu(111)": {"cell": "0.88 nm², 64 atoms before the gas, 4×4 k-points and 510 eV", "whole_molecule": {"held_by": "no bond or hydrogen bond, going by distances", "shortest_distances_Å": {"its H to the face's Cu": 2.99}, "bader_charge_of_the_bound_molecule_e": -0.01, "binding_energy_eV": {"r²SCAN+rVV10": -0.04, "rev-vdW-DF2": -0.04, "optB88-vdW": -0.06, "spread": "0.02 eV"}, "vibrations": "calculated", "desorption": {"log10_prefactor_per_second_at_250_C": 11.4, "log10_rate_constant_per_second": {"r²SCAN+rVV10": [11.9, 11.8, 11.7], "rev-vdW-DF2": [12.0, 11.9, 11.8], "optB88-vdW": [11.8, 11.7, 11.6], "spread": [0.2, 0.2, 0.2]}}}, "fastest_reaction_by_r²SCAN+rVV10_at_250_C": {"equation": "H₂ → H* + H*", "doubts": ["Some of these results are doubtful; see the notes after them."], "sort": "scission of its H–H bond", "lengths_at_its_top_Å": {"H–H, parting": 0.91}, "bader_charge_of_the_gas's_atoms_at_its_end_e": -0.6, "barrier_eV": {"r²SCAN+rVV10": 0.37, "rev-vdW-DF2": 0.57, "optB88-vdW": 0.68, "spread": "0.31 eV (84%)"}, "top_eV": {"r²SCAN+rVV10": 0.33, "rev-vdW-DF2": 0.53, "optB88-vdW": 0.62, "spread": "0.29 eV (88%)"}, "reaction_energy_eV": {"r²SCAN+rVV10": -0.73, "rev-vdW-DF2": -0.38, "optB88-vdW": -0.28, "spread": "0.45 eV (62%)"}, "vibrations": "calculated", "log10_prefactor_per_second_at_250_C": 9.6, "notes_on_the_results": {"doubts": ["By r²SCAN+rVV10 at 250 °C its H could return within a second, so its rate holds only if that H is carried off.", "Its reaction energy is that of a lower form of the product, to which no way was calculated."]}}, "log10_rate_of_the_fastest_reaction_per_site_per_second": {"r²SCAN+rVV10": [0.7, 1.4, 1.8], "rev-vdW-DF2": [-1.7, -0.6, 0.2], "optB88-vdW": [-2.8, -1.5, -0.6], "spread": [3.5, 2.9, 2.4]}}}, "comparison": {"about": "These are calculated steps on ideal slabs, and no forecast of whether or where a film grows, even where the methods agree. A rule that we built on such steps called 22 of 50 published cases of selective deposition rightly (44%), where always saying “no selectivity” gets 25. What follows comes from the same states as the rates above. The precursor's uptake is how often an empty site gains it for at least a second. Where the bound molecule stays that long, every collision is assumed to count, less any that a calculated saddle before that state turns back. Otherwise it's the collisions times the chance of its likeliest reaction that leaves its central atom there. It has a range where a product can fall back or carry that atom off, or where the whole molecule, if it ignored its neighbours, would fill most sites but leaves within a second, as the further step that uses that state up takes a second or no time. Where r²SCAN+rVV10 has a by-product leave within that second, its calculated exit is the further step, and gives no range.", "log10_of_the_precursor's_uptake_on_Cu(111)_over_that_on_SiO₂": {"r²SCAN+rVV10": [0.0, 0.0, 0.1], "rev-vdW-DF2": [0.0, 0.0, 0.2], "optB88-vdW": [0.0, 0.0, 0.0], "spread": [0.0, 0.0, 0.2]}, "at_250_C": "By r²SCAN+rVV10, on Cu(111) the precursor binds by 1.9 eV and stays, and is assumed to be taken up at every collision, which is an upper limit, as any barrier on its way in is left out. On SiO₂ the precursor is taken up by reacting (O–H* + AlH₃(NMe₃) → O–AlH₂(NMe₃)* + H₂), at about 10^4 s⁻¹. Its calculated uptake is within tenfold on the two by all 3 methods. It's over 1 s⁻¹ on both by all 3 methods."}}